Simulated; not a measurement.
{"formula": "RbNpTeSe", "space_group": "R3m", "property": "refractive index and optical absorption", "method": {"name": "r²SCAN+rVV10 by independent particles, moved to HSE06's gap, without excitons, local fields, phonons or spin–orbit coupling", "program": "dft", "known_error": "We have no test on magnets, and in our tests on 54 other crystals with direct gaps over 1.2 eV, it missed the refractive index measured below the gap by 3% on average."}, "notes": ["In a magnet one shift for all transitions is crude, and those within an ion's own shell, which colour many such crystals, are missing. Its magnetic order, with its orbitals, has less symmetry than the given structure, and so adds to any difference between polarisations. Domains, or warmth, would average that part out. With Np, spin–orbit coupling could lower the edge by anything from almost nothing to about 1.2 eV, and no value from this spectrum is corrected for that. If p, d or f levels of Np and Te form a band edge, spin–orbit coupling mixes them, which can brighten a weak or forbidden transition, though not one that parity forbids, and can shrink the spread between polarisations. r²SCAN+rVV10 misplaces the f levels of Np, so the transitions from or to them are unreliable.", "Spin–orbit coupling, which is left out, splits a partly filled f shell, and may change the gap and this spectrum markedly.", "The onsets share the error of HSE06's gap. We have no test on such magnets, and in our tests on four magnetic dioxides of actinides HSE06 missed the measured gap by 0.3 eV on average.", "The remaining notes are on the crystal's structure and ground state.", "A partly filled 5f shell has several states in r²SCAN, and a calculation can end in one that is up to 0.1 eV per atom above the lowest, with another gap and another ranking of the magnetic orders.", "The ground state's moments on neptunium are the spins alone, without the orbital moments that spin–orbit coupling brings. The real moments on neptunium, and their order, may be quite different, or they may vanish.", "r²SCAN puts the filled 5f levels of neptunium too high and the empty ones too low, so the real gap may be much wider than r²SCAN's.", "With spin–orbit coupling a gap in r²SCAN+rVV10 is usually too narrow, so it needn't be nearer the real one than the gap without.", "r²SCAN+rVV10 can choose the wrong magnetic order, or give one to a crystal that really has none."], "caution": "Some of these results are doubtful; see the notes after them.", "structure": {"cell": {"a": 4.443, "c": 24.89}, "sites": [["Rb", "3a", 0, 0, 0], ["Np", "3a", 0, 0, 0.1782], ["Te", "3a", 0, 0, 0.7706], ["Se", "3a", 0, 0, 0.5726]], "relaxed_in": "r²SCAN+rVV10", "starting_structure": "a calculated one from the Alexandria database"}, "values": {"refractive_index_at_long_wavelengths": 2.44, "electronic_permittivity": 5.95, "refractive_index_at_589_nm": 2.84, "refractive_index_at_589_nm_by_polarisation": {"across c": 3.03, "along c": 2.44}, "birefringence_at_long_wavelengths": 0.3, "birefringence_at_589_nm": 0.712, "abbe_number": null, "onset_of_direct_absorption_at_1_per_μm_eV": 1.86, "onset_above_band_gap_eV": 0.04, "onset_of_direct_absorption_at_10_per_μm_eV": 2.37, "direct_absorption_at_589_nm_per_μm": 6.5, "efficiency_of_an_ideal_solar_cell_0.5_μm_thick_by_direct_absorption_percent": 25.2}, "ground_state": {"method": "r²SCAN+rVV10", "program": "dft", "energy_above_hull_meV_per_atom": 28, "magnetic_order": "antiferromagnetic"}, "notes_on_the_results": {"notes": ["Every transition is moved up by 0.87 eV, which makes the least direct gap 1.82 eV, as in HSE06. That is also its band gap.", "The transition across r²SCAN+rVV10's least direct gap is weak: its Kane energy 2|p|²/m is 0.09 eV, as a mean over polarisations (0.13 across c and 0.00 along c). The first transition at that point whose mean Kane energy is 1 eV or more lies 0.18 eV higher.", "Some polarisation reaches 1 per μm at 1.84 eV, and at 2.37 eV all of them do, a spread of 0.53 eV. By axis, it is first reached at 1.85 eV across c and 2.35 eV along c.", "Up to 9 eV, the mean ε₂, smoothed by 0.1 eV, has peaks of 4.1 at 2.6 eV, 4.8 at 4.1 eV, 5.5 at 4.8 eV and 6.7 at 7.8 eV.", "Light of 589 nm lies above the direct gap, so the index there is the real part of a complex one, which we haven't tested and which can change fast with the wavelength. The mean index doesn't rise from 656 nm to 486, where it is 2.85 and 2.74, so it has no Abbe number.", "Sunlight (AM1.5G) offers 19.1 mA/cm² above the band gap of 1.82 eV, of which a film 500 nm thick on a mirror, with no reflection at its front, absorbs 18.0. With only the radiative loss of a perfect absorber with that gap, a film's efficiency would be 25.2%.", "The order of its spins splits polarisations that the given structure makes alike, so the spread of the onsets is unsure, and the birefringence may owe something to that order.", "The remaining notes are on the crystal's structure and ground state.", "In its magnetic order, a distortion shifts atoms by up to 0.01 Å, which is averaged out in the structure that is given."]}, "run_times": {"this_property": ["HSE06 single point with band energies, with its SCF unconverged, 2 runs (16 atoms, 15 k-points, bands at 5 k-points, spin-polarised): 2.0 to 4.7 min each on 16 vCPUs.", "PBEsol+U single point, 2 runs (16 atoms, 12 k-points, spin-polarised): 51 s to 14 min each on 4 vCPUs (Intel Xeon).", "PBEsol+U search for the lowest filling of the orbitals (16 atoms, 12 k-points, spin-polarised, light settings): 16 min on 4 vCPUs (Intel Xeon).", "HSE06 single point with band energies (16 atoms, 15 k-points, bands at 5 k-points, spin-polarised): 44 min on 32 vCPUs (Intel Xeon).", "r²SCAN+rVV10 single point with independent-particle optics, with its SCF unconverged, 2 runs (16 atoms, 80 k-points, 145 empty bands, spin-polarised): 21 to 41 min each on 16 vCPUs (Intel Xeon).", "r²SCAN+rVV10 single point with independent-particle optics (16 atoms, 80 k-points, 145 empty bands, k·p interpolation between the k-points, spin-polarised): 1.7 h on 32 vCPUs (Intel Xeon).", "r²SCAN+rVV10 single point with independent-particle optics (16 atoms, 80 k-points, 1 k-point for the optics, 75 empty bands, spin-polarised): 34 min on 16 vCPUs (Intel Xeon).", "Together these used 108 vCPU-hours."]}}